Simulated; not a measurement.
{"formula": "LaAuSb", "space_group": "P3m1", "property": "Mössbauer parameters", "of": {"nucleus": "197Au"}, "method": {"name": "r²SCAN+rVV10", "program": "dft", "known_error": "Those of linear gold(I) were 11 to 38% too small, and those of square-planar gold(III) up to 1.9 mm/s off, most of all where the measured one is near zero."}, "notes": ["Spin–orbit coupling is left out, which can move the gradients at and beside Au and Sb. In our tests it moved some heavy elements' by next to nothing, and Bi's in Bi₂Se₃ by over half.", "The line was fitted to shifts from −1.47 to +2.45 mm/s, so one outside that range may be further off."], "structure": {"cell": {"a": 4.582, "c": 4.42}, "sites": [["La", "1a", 0, 0, 0], ["Au", "1b", "1/3", "2/3", 0.3954], ["Sb", "1c", "2/3", "1/3", 0.5363]], "relaxed_in": "r²SCAN+rVV10", "starting_structure": "a calculated one from the Alexandria database"}, "values": {"sites": {"Au": {"isomer_shift_mm_per_s": null, "quadrupole_splitting_mm_per_s": 0.96, "Vzz_1e21_V_per_m2": 9.04, "asymmetry": 0, "Vzz_axis": "along c"}}}, "ground_state": {"method": "r²SCAN+rVV10", "program": "dft", "energy_above_hull_meV_per_atom": 66, "magnetic_order": "none"}, "notes_on_the_results": {"notes": ["The parameters are for atoms at rest. Velocities are for the γ ray of 77.3 keV. The splitting has the sign of eQVzz, for the ground level's tabulated quadrupole moment Q of +547 mb (Stone, IAEA, INDC(NDS)-0833, 2021).", "At Au the isomer shift comes out as +3.77 mm/s.", "By Löwdin's projections in the DFT code, Au's d orbitals hold 9.59 electrons, and dxy + dx²−y² − (dxz + dyz)/2 − dz² is −0.05, with z along the axis of Vzz. These counts move charge from anions to cations, so they compare only between sites with like neighbours, and to about 0.03 electron. A positive imbalance makes Vzz more positive, but uneven p orbitals, which aren't counted, often outweigh it.", "The isomer shift is against a source in Pt, from the density at the nucleus by a straight line that is fitted to the measured shifts of 12 sites. It misses those by nearly a fifth of their range, so the shift isn't given as a value.", "The remaining notes are on the crystal's structure and ground state.", "Another structure of this formula, a measured one (COD 4123309) in space group P6_3/mmc, lies 62 meV per atom below the crystal."]}, "run_times": {"this_property": ["r²SCAN+rVV10 single point with electric field gradients (3 atoms, 14,700 k-points): 4.8 min on 4 vCPUs (Intel Xeon).", "r²SCAN+rVV10 single point with electric field gradients on a coarser k-mesh as a check (3 atoms, 4,860 k-points): 5.4 min on 4 vCPUs (Intel Xeon).", "r²SCAN+rVV10 single point (3 atoms, 15×15×15 k-mesh): 40 s on 4 vCPUs (Intel Xeon).", "Together these used 44 vCPU-minutes."]}}